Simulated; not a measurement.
{"title": "HF replacing OH on (*N)₂(*NH)Si(OH), with H₂O as the proton's relay, on β-Si₃N₄(0001) with 6.0 NH₂ and 6.0 NH per nm²", "sort": "exchange of an end group", "process": "chemical etching, by neutral molecules or atoms in a vacuum, with no ions, light or solvent", "equation": "(*N)₂(*NH)Si(OH) + HF(g) + H₂O(g) → (*N)₂(*NH)SiF + H₂O(g) + H₂O(g)", "notation": "A star marks an atom that is bound to the rest of the solid, a dot a dangling bond, and (g) one molecule or atom in the gas.", "surface": "β-Si₃N₄(0001) with 6.0 NH₂ and 6.0 NH per nm². On the reacting Si atom, OH took the place of NH₂.", "molecules": ["HF, hydrogen fluoride", "H₂O, water"], "series": [{"series": "A molecule breaks one of a surface atom's bonds (the etchant: HF; the surface: β-Si₃N₄(0001) with 6.0 NH₂ and 6.0 NH per nm²; the site: 1; the bond: to OH; the atom's end groups: (OH); the atom's bonds to the solid: 3)", "what_changes": "the proton's relay", "here": "H₂O"}, {"series": "A molecule breaks one of a surface atom's bonds (the etchant: HF; the proton's relay: H₂O; the surface: β-Si₃N₄(0001) with 6.0 NH₂ and 6.0 NH per nm²; the site: 1; the atom's bonds to the solid: 3; the kind of bond: an end group's)", "what_changes": "the atom's end groups", "here": "(OH), bond to OH"}, {"series": "A molecule breaks one of a surface atom's bonds (the etchant: HF; the proton's relay: H₂O; the atom's end groups: (OH); the atom's bonds to the solid: 3; the kind of bond: an end group's)", "what_changes": "the surface and its site", "here": "β-Si₃N₄(0001) with 6.0 NH₂ and 6.0 NH per nm²; site 1; (*N)₂(*NH)Si(OH); bond to OH"}], "method": {"slab": "The slab was cut from the bulk crystal, with five atomic planes. Its lowest layers are held at the bulk's places, and their cut bonds are capped with H. Its top was annealed with the learned potential PET-MAD-S 1.6, and r²SCAN+rVV10 then chose among several forms. For this record DFT relaxed all but the 60 held atoms of the slab's 158 (Si₄₅N₆₈H₄₄O), in a periodic cell of 13.16 by 13.16 Å at 120° (1.50 nm²) that is 25 Å high. The cell's sides and the held atoms' places were set beforehand, with our DFT code, another plane-wave PAW code.", "dft": "Plane-wave PAW DFT in VASP 6.6.1, with a cutoff of 500 eV, the Γ point alone, Gaussian smearing of 0.01 eV and a dipole correction. Each gas is one molecule in a box, at the same cutoff. The PAW datasets are VASP's F_GW_new, H_GW, N_GW_new, O_GW_new and Si, whose projectors are applied in real space on slabs. Structures were converged on r²SCAN+rVV10's own forces, to 0.03 eV/Å unless a doubt says otherwise, by our optimiser, in which a learned potential only chooses the next point. Each energy is then a single point from a fresh start, with its total moment held at a whole number. Where a closed shell on a slab had orbitals that polarise easily, or a narrow gap, a start with opposed moments was tried too, and a triplet if that won, if the gap was narrow or, in r²SCAN+rVV10, if one atom had filled and empty levels close together. A molecule with a small gap was tried at other total moments. Other methods began from r²SCAN+rVV10's moments, and on a slab kept an open shell's total. The lowest state is given, and that search can miss a lower one. The values in HSE06-D3(BJ), rev-vdW-DF2 and RPBE are such single points on r²SCAN+rVV10's structures, and not those methods' own minima or saddles. RPBE has no dispersion term, so can put a state that dispersion binds, as it does a large adsorbed molecule, far too high. Short launches in RPBE start each run, seed its spins, and print the charges of r²SCAN+rVV10's orbitals, which they then hold still. Their energies and forces, of which VASP can warn, aren't used. HSE06's exact exchange is on VASP's coarser grid (PRECFOCK = Fast), which by an estimate puts about 1% of such cases off by 0.02 to 0.05 eV, or over 10% of a small value.", "search": "Paths were searched with the potential PET-MAD (PET-MAD-S 1.6, learned from r²SCAN without spin), with D3(BJ) added. From 1 choice of reacting atoms it relaxed 179 poses with the bonds half made, tried to climb from 27 of them to saddles, and drove the bonds from 16 other starts, and found 16 paths, repeats included. 2 of the lowest paths were then tried in DFT. The record gives one that runs downhill from the gas if there is one, and otherwise the lowest, preferring those without side reactions. Each saddle has a negative curvature in DFT, and was followed down on both sides. A lower path, or another reaction altogether, may exist. Any barrier between the gas and the path's start wasn't searched for in DFT. Beside those counts, a second search from 40 new starts, with another learned potential, offered DFT no further path. The lowest product was also sought by a second search, from new starts. Adsorbed forms were then sought again, by 350 relaxations on PET-MAD, this time also keeping those in which a proton passes to a base. Some began on the nearby NH₂ groups, which was only tried for hydrogen halides. DFT relaxed 3 of the new forms.", "clusters": "A value “on a cluster” is the slab's in HSE06-D3(BJ), plus the named method's less HSE06-D3(BJ)'s on H10FN3O2Si, which is cut from each structure around the reacting atoms, with H on its 5 cut bonds. A gas is its own cluster. Those runs are PySCF's, all-electron and scalar-relativistic (X2C), with density fitting and no counterpoise correction. The functionals are in x2c-TZVPPall with added diffuse functions, and the VV10 and rVV10 terms are evaluated on densities that were converged without them. CCSD(T) is on restricted Hartree–Fock orbitals in x2c-TZVPPall, with a frozen core, and without the empty natural orbitals that MP2 and HSE06 hardly fill. MP2 adds those orbitals and the step to x2c-QZVPPall with diffuse functions, without extrapolating. Whatever the cluster leaves out, such as most of a molecule's binding by dispersion, stays the hybrid's. As a test of the cut, the change from r²SCAN+rVV10 to HSE06-D3(BJ) in the barrier differs by 0.02 eV between cluster and slab, or 1% of that value. In six steps of deposition, ωB97M-V's values on a cluster lay a mean 0.07 eV (6%) from its values on the whole slab in our DFT code, mostly binding more, and 0.19 eV (25%) for one adsorption.", "zero_point_terms": "They are harmonic, from the vibrations of 12 atoms at and around the reacting bonds, with all the others held. DFT's are from central differences of 0.03 Å, which soften the turning of an X–H, so that a free H₂'s or HF's reads up to about 200i cm⁻¹. "}, "known_errors": ["Where 17 saddles from the same search were set against experiments, mostly for small molecules on silicon and metals, r²SCAN+rVV10's energy from the gas was off by 0.38 eV on average (70% of their mean size), and too low in 16. Against seven measured activation energies of eliminations from silanes, halodisilanes and germanes in the gas, r²SCAN+rVV10 with zero-point terms was off by 0.18 eV on average (8%), and missed our mark on the changes between like reactions (0.28 eV off, or about 100% of their mean size). On those molecules ωB97M-V (7%) and CCSD(T) (5%) met our marks. The highest step of one atom's removal didn't predict the measured activation energies of eight whole etches of Si and SiO₂, and missed our mark. Three of those, all by halogens or their atoms, had a stage for which no path to a stable product was found, and the other five were off by 0.8 eV on average (about 80%). These checks, and any counts of repeated searches, are from calculations in our DFT code, another code. The quickest 26 of 28 steps that were searched afresh in both codes had the same sort of outcome, though in one a search found only a part of the path. Their r²SCAN+rVV10 barriers and other energies differed by a mean 0.018 eV (under 2%), and by at most 0.05 eV but for two reaction energies (0.13 and 0.28 eV), whose searches probably found different products. The other 2 weren't compared.", "In a random 44 steps with a whole barrier, a harder search from another seed moved that by a mean 0.04 eV (3%), and lowered no highest saddle by over 0.05 eV, but in two it found only a barrier 0.3 or 0.5 eV (5 or 48%) higher. Of eight with a partial or stray path, it lowered one by 1.05 eV (75% of those barriers' mean). Of 11 with no barrier, it gave a saddle in one. ", "Energies are electronic ones, extrapolated to no smearing, with no zero-point, thermal or entropy terms and no spin–orbit coupling. They hold for this slab and coverage, and the slab's size wasn't varied for this case.", "A lower adsorbed form may still lie nearby. "], "doubts": ["The crystal's own narrow channels run straight through the slab, to its held back.", "Some of these results are doubtful; see the notes after them."], "reacting_bonds": {"mechanism_searched": "The reacting Si atom gains F, and the O atom from which it parts gains H. The proton goes by way of H₂O, which takes it and gives up one of its own.", "site_and_mechanism": "by a relay", "bonds_to_form": ["Si85–F159", "O161–H160", "O157–H162"], "bonds_to_break": ["F159–H160", "O161–H162", "Si85–O157"]}, "outcome": "Two saddles were found on the path.", "values": [{"quantity": "barrier"}, {"quantity": "saddle's energy from the gas"}, {"quantity": "reverse barrier"}, {"quantity": "adsorption energy", "definition": "The energy of the adsorbed complex less that of the reactants apart. It's negative where the gas binds, before it reacts. Only places near the reacting sites were searched.", "eV": {"r²SCAN+rVV10": -1.37, "CCSD(T) on a cluster": -1.15, "HSE06-D3(BJ)": -1.27, "rev-vdW-DF2": -1.27, "RPBE": -0.72, "ωB97M-V on a cluster": -1.21}, "agreement": "The slab's 3 methods with dispersion agree on the sign, and span 0.10 eV, or 7% of r²SCAN+rVV10's value. RPBE, without dispersion, has the same sign as r²SCAN+rVV10.", "zero_point_term_to_add_eV": {"r²SCAN+rVV10": 0.2}}, {"quantity": "reaction energy", "definition": "The energy of the products apart less that of the reactants apart. It's negative where the step releases energy. The surface after was relaxed from this path's end, and may not be in its lowest form.", "eV": {"r²SCAN+rVV10": -0.28, "CCSD(T) on a cluster": -0.22, "HSE06-D3(BJ)": -0.21, "rev-vdW-DF2": -0.23, "RPBE": -0.39, "ωB97M-V on a cluster": -0.23}, "agreement": "The slab's 3 methods with dispersion agree on the sign, and span 0.07 eV, or 25% of r²SCAN+rVV10's value. RPBE, without dispersion, has the same sign as r²SCAN+rVV10.", "zero_point_term_to_add_eV": {"r²SCAN+rVV10": 0.0}}, {"quantity": "reaction energy before anything leaves", "definition": "The energy of the path's end less that of the reactants apart.", "eV": {"r²SCAN+rVV10": -1.36, "CCSD(T) on a cluster": -1.16, "HSE06-D3(BJ)": -1.18, "rev-vdW-DF2": -1.15, "RPBE": -0.61, "ωB97M-V on a cluster": -1.19}, "agreement": "The slab's 3 methods with dispersion agree on the sign, and span 0.21 eV, or 15% of r²SCAN+rVV10's value. RPBE, without dispersion, has the same sign as r²SCAN+rVV10.", "zero_point_term_to_add_eV": {"r²SCAN+rVV10": 0.2}}, {"quantity": "desorption energy of what leaves", "definition": "The energy of the products apart less that of the path's end. It includes the surface's relaxation afterwards, and no barrier to it was searched for.", "eV": {"r²SCAN+rVV10": 1.09, "CCSD(T) on a cluster": 0.94, "HSE06-D3(BJ)": 0.97, "rev-vdW-DF2": 0.93, "RPBE": 0.22, "ωB97M-V on a cluster": 0.96}, "agreement": "The slab's 3 methods with dispersion agree on the sign, and span 0.16 eV, or 15% of r²SCAN+rVV10's value. RPBE, without dispersion, has the same sign as r²SCAN+rVV10.", "zero_point_term_to_add_eV": {"r²SCAN+rVV10": -0.2}}], "notes": ["A separate search over sites and conformers found no product of this equation alone that lies more than 0.05 eV below this path's."], "states": {"about": "All of these are r²SCAN+rVV10's, unless a key names another method. An atom's number is its place in the cell, and a bonded neighbour is any atom within about 1.3 times the sum of the covalent radii, which at a saddle can be a mere contact. Energies count from the surface before the step, with any arriving gas far away. An imaginary wavenumber is from DFT's curvature along a direction that the optimiser's model gave, so its size is roughly a lower limit. Stiff vibrations are the harmonic ones above 1300 cm⁻¹, of the atoms around the reacting bonds alone. A slab's gap and edges are those of the whole thin slab at its k-points, surface states and underside included, so they aren't the material's own. Where a molecule has no bound empty level, its LUMO is a state of its box. The dipole is the whole cell's, and is positive where its positive end is on top. Bader's charges are from VASP's smooth valence density, in basins that critic2 found, and in tests lay up to 0.23 e from those of our DFT code (about 6% of Si's, and 10% of H's). ", "in_order": [{"state": "the surface before the step", "is": "a minimum", "lengths_Å": {"Si85–O157": 1.64}, "stiff_vibrations_per_cm": [3390, 3432], "bonded_neighbours_Å": {"Si85": "O157 1.64, N99 1.71, N94 1.72, N79 1.74", "O157": "H158 0.98, Si85 1.64"}, "bader_charges_e": {"Si85": 3.13, "O157": -1.5}, "gap_eV": {"r²SCAN+rVV10": 3.91, "HSE06-D3(BJ)": 4.39}, "band_edges_from_the_vacuum_eV": {"r²SCAN+rVV10": {"highest_filled": -4.49, "lowest_empty": -0.58}, "HSE06-D3(BJ)": {"highest_filled": -5.08, "lowest_empty": -0.69}}, "dipole_e_Å": 0.55}, {"state": "the first arriving gas", "is": "a molecule of HF", "lengths_Å": {"F159–H160": 0.92}, "stiff_vibrations_per_cm": [4055], "bonded_neighbours_Å": {"F159": "H160 0.92", "H160": "F159 0.92"}, "bader_charges_e": {"F159": -0.77, "H160": 0.77}, "homo_lumo_gap_eV": {"r²SCAN+rVV10": 9.72, "HSE06-D3(BJ)": 10.73}}, {"state": "the second arriving gas", "is": "a molecule of H₂O", "lengths_Å": {"O161–H162": 0.96}, "stiff_vibrations_per_cm": [1629, 3778, 3882], "bonded_neighbours_Å": {"O161": "H162 0.96, H163 0.96", "H162": "O161 0.96"}, "bader_charges_e": {"O161": -1.25, "H162": 0.62}, "homo_lumo_gap_eV": {"r²SCAN+rVV10": 7.19, "HSE06-D3(BJ)": 7.95}}, {"state": "the adsorbed complex", "is": "a minimum off the path, the lowest that was found with the gas whole, which may lie at another site", "energy_eV": -1.37, "lengths_Å": {"O161–H160": 1.47, "F159–H160": 0.99, "O161–H162": 0.98, "H162–O157": 1.8, "H163–N139": 1.91}, "stiff_vibrations_per_cm": [1680, 2654, 3298, 3326, 3363, 3455], "bonded_neighbours_Å": {"O157": "H158 0.99, Si85 1.65", "F159": "H160 0.99", "H160": "F159 0.99", "O161": "H162 0.98, H163 0.99", "H162": "O161 0.98", "H163": "O161 0.99"}, "bader_charges_e": {"N139": -1.68, "O157": -1.5, "F159": -0.83, "H160": 0.75, "O161": -1.31, "H162": 0.67, "H163": 0.64, "sum over the atoms from the gas": -0.07}, "gap_eV": {"r²SCAN+rVV10": 4.2, "HSE06-D3(BJ)": 4.74}, "dipole_e_Å": -0.06}, {"state": "the path's start", "is": "a minimum", "energy_eV": -0.91, "lengths_Å": {"Si85–F159": 5.64, "O161–H160": 1.49, "O157–H162": 1.79, "F159–H160": 0.98, "O161–H162": 0.98, "Si85–O157": 1.66}}, {"state": "saddle 1", "is": "a saddle", "energy_eV": 0.24, "lengths_Å": {"Si85–F159": 2.03, "O161–H160": 1.01, "O157–H162": 1.4, "F159–H160": 1.62, "O161–H162": 1.07, "Si85–O157": 1.73}, "angles_deg": {"H160–F159–Si85": 107, "O157–Si85–F159": 75, "F159–H160–O161": 142, "H162–O161–H160": 91, "O161–H162–O157": 159, "Si85–O157–H162": 115}, "stiff_vibrations_per_cm": [1370, 1569, 1634, 2061, 2319, 3123, 3505, 3667], "bonded_neighbours_Å": {"Si85": "N99 1.72, N94 1.73, N79 1.84, O157 1.73, F159 2.03", "O157": "H158 0.97, Si85 1.73", "F159": "Si85 2.03", "H160": "O161 1.01", "H162": "O161 1.07"}, "bader_charges_e": {"Si85": 3.14, "O157": -1.41, "F159": -0.85, "H160": 0.7, "O161": -1.34, "H162": 0.68}, "gap_eV": {"r²SCAN+rVV10": 3.79, "HSE06-D3(BJ)": 4.32}, "dipole_e_Å": 0.45}, {"state": "intermediate 1", "is": "a minimum", "energy_eV": 0.15, "lengths_Å": {"Si85–F159": 1.77, "O161–H160": 0.97, "O157–H162": 1.04, "F159–H160": 2.07, "O161–H162": 1.5, "Si85–O157": 1.86}}, {"state": "saddle 2", "is": "a saddle", "energy_eV": 0.21, "lengths_Å": {"Si85–F159": 1.68, "O161–H160": 0.97, "O157–H162": 1.0, "F159–H160": 2.11, "O161–H162": 1.72, "Si85–O157": 2.22}, "angles_deg": {"H160–F159–Si85": 137, "O157–Si85–F159": 70, "F159–H160–O161": 125, "H162–O161–H160": 87, "O161–H162–O157": 174, "Si85–O157–H162": 107}, "stiff_vibrations_per_cm": [1668, 1691, 3119, 3259, 3461, 3525, 3769], "bonded_neighbours_Å": {"Si85": "F159 1.68, N99 1.72, N94 1.73, N79 1.79, O157 2.22", "O157": "H158 0.97, H162 1.00, Si85 2.22", "F159": "Si85 1.68", "H160": "O161 0.97", "O161": "H160 0.97, H163 0.99", "H162": "O157 1.00"}, "bader_charges_e": {"Si85": 3.13, "O157": -1.36, "F159": -0.87, "H160": 0.65, "O161": -1.31, "H162": 0.67}, "gap_eV": {"r²SCAN+rVV10": 3.85, "HSE06-D3(BJ)": 4.33}, "dipole_e_Å": 0.44}, {"state": "the path's end", "is": "a minimum", "energy_eV": -1.36, "lengths_Å": {"Si85–F159": 1.61, "O161–H160": 0.96, "O157–H162": 0.97, "F159–H160": 1.95, "O161–H162": 2.0, "Si85–O157": 4.31}, "stiff_vibrations_per_cm": [1678, 1716, 3237, 3391, 3393, 3611, 3772], "bonded_neighbours_Å": {"Si85": "F159 1.61, N99 1.69, N94 1.71, N79 1.71", "O157": "H162 0.97, H158 0.99", "F159": "Si85 1.61", "H160": "O161 0.96", "O161": "H160 0.96, H163 0.98", "H162": "O157 0.97"}, "bader_charges_e": {"Si85": 3.15, "O157": -1.34, "F159": -0.87, "H160": 0.63, "O161": -1.31, "H162": 0.65}, "gap_eV": {"r²SCAN+rVV10": 4.04, "HSE06-D3(BJ)": 4.6}, "dipole_e_Å": 0.09}, {"state": "the surface after the step", "is": "a minimum", "lengths_Å": {"Si85–F159": 1.61}, "stiff_vibrations_per_cm": [3374], "bonded_neighbours_Å": {"Si85": "F159 1.61, N99 1.70, N94 1.71, N79 1.71", "F159": "Si85 1.61"}, "bader_charges_e": {"Si85": 3.15, "F159": -0.87}, "gap_eV": {"r²SCAN+rVV10": 3.85, "HSE06-D3(BJ)": 4.3}, "band_edges_from_the_vacuum_eV": {"r²SCAN+rVV10": {"highest_filled": -4.42, "lowest_empty": -0.57}, "HSE06-D3(BJ)": {"highest_filled": -5.04, "lowest_empty": -0.74}}, "dipole_e_Å": 0.61}, {"state": "the first leaving gas", "is": "a molecule of H₂O", "lengths_Å": {"O157–H162": 0.96}, "stiff_vibrations_per_cm": [1637, 3782, 3885], "bonded_neighbours_Å": {"O157": "H158 0.96, H162 0.96", "H162": "O157 0.96"}, "bader_charges_e": {"O157": -1.25, "H162": 0.63}, "homo_lumo_gap_eV": {"r²SCAN+rVV10": 7.19, "HSE06-D3(BJ)": 7.95}}, {"state": "the second leaving gas", "is": "a molecule of H₂O", "lengths_Å": {"O161–H160": 0.96}, "stiff_vibrations_per_cm": [1636, 3783, 3886], "bonded_neighbours_Å": {"H160": "O161 0.96", "O161": "H163 0.96, H160 0.96"}, "bader_charges_e": {"H160": 0.63, "O161": -1.24}, "homo_lumo_gap_eV": {"r²SCAN+rVV10": 7.19, "HSE06-D3(BJ)": 7.95}}]}, "structures": {"about": "Positions in Å of the reacting groups and the atoms that hold them, with the vacuum along +z. The minima and saddles are r²SCAN+rVV10's. The slab is periodic in its plane, so two bonded atoms may be printed a cell apart."}, "notes_on_the_results": {"doubts": ["The path's start lies 0.46 eV above the adsorbed complex. No path up to it was converged, so a higher saddle may lie there."]}, "run_times": ["relaxations with the learned potential PET-MAD and D3(BJ) (158 atoms): 111 s on 8 vCPUs (AMD EPYC).", "search for the step's paths with the learned potential PET-MAD and D3(BJ) (163 atoms): 6,197 s on 16 vCPUs (AMD EPYC).", "starts for a second search with the learned potential PET-MAD and D3(BJ) (163 atoms): 655 s on 8 vCPUs (AMD EPYC).", "searches for saddles and their ends with a learned potential, and not DFT (163 atoms): 404 s on one shared H100.", "search for the lowest product with the learned potential PET-MAD and D3(BJ), 2 runs (160 to 163 atoms): 317 to 365 s each on 16 vCPUs (AMD EPYC, Intel Xeon).", "first guesses at the step's saddles with the learned potential PET-MAD and D3(BJ) (160 atoms): 495 s on 16 vCPUs (AMD EPYC).", "relaxations with a learned potential, and not DFT (157 atoms): 20 s on one shared H100.", "checks of the proposed structures with the learned potential PET-MAD and D3(BJ) (160 atoms): 46 s on 8 vCPUs (AMD EPYC).", "search for adsorbed complexes with the learned potential PET-MAD and D3(BJ), 3 runs (163 atoms): 863 to 988 s each on 16 vCPUs (Intel Xeon).", "single points of a molecule or a capped cluster in HSE06-D3(BJ), ωB97M-V, r²SCAN+rVV10, in a triple-zeta basis, in PySCF, 10 runs (2 to 17 atoms): 10 to 96 s each on 8 vCPUs (AMD EPYC).", "CCSD(T) of a molecule or a capped cluster in a triple-zeta basis, with MP2 in a quadruple-zeta one, in PySCF, 6 runs (2 to 12 atoms): 6 to 116 s each on 8 vCPUs (AMD EPYC).", "CCSD(T) of a molecule or a capped cluster in a triple-zeta basis, with MP2 in a quadruple-zeta one, in PySCF, 4 runs (17 atoms): 184 to 278 s each on 16 vCPUs (AMD EPYC, Intel Xeon)."]}